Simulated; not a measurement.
{"case": "F as an interstitial at the interface of GaAs on Ge(110)", "method": "The results below are calculated by density functional theory, and not measured. Each follows the name of its functional. The learned potential PET-MAD relaxed 169 starting structures. From its lowest, the roomiest holes, forms found in other regions and displacements of the best, r²SCAN in our DFT code (PAW, 500 eV, Gaussian smearing of 0.1 eV) relaxed 32 to 0.02 eV/Å on a shifted 3×2 k-mesh, and gave the listed sites' values on 8×6. The cell keeps the clean superlattice's size. HSE06, also in our DFT code, ran on the whole cell at r²SCAN's structures. Its value is its difference from r²SCAN on 3×2, added to r²SCAN's. Taking that on 2×2 instead moves the energies and shifts that are given by up to 0.01 eV. Band edges are the bulk crystal's in the same functional, placed in the cell by the potential at its atoms. A site has spin only where a moment is given. Nothing has spin–orbit coupling.", "check_against_measurements": "Eight partition energies, of B, P and As between Si or Ge and SiGe and of Be and Zn at junctions on GaAs and InP, were compared with values worked out from measured concentrations, after scaling to the measured alloy where that differed. r²SCAN had the preferred side right in all eight and missed them by 0.05 eV (root mean square), and HSE06 by 0.07 eV, against 0.12 eV for guessing no preference. Arsenic was tested only against Ge, and the values on Si are means over two ordered alloys, of which that with 25% Ge gave P no preference. No measurement tested the segregation energies to the interface itself, the shifts, the offsets, any interstitial, any other dopant or host, or any other sort of junction.", "numerical_checks": "In 13 cases at such junctions, r²SCAN single points in VASP came within 0.02 eV of our DFT code's for one segregation energy each and any shift, and a finer k-mesh moved those by up to 0.02 eV. A longer search found no lower site for that energy. In eight more, with Li, Na, Cu, Br, Tl, Pb, Sc and Cd, r²SCAN in VASP came within 0.03 eV.", "limits": "This is one ordered interface at 0 K, with one dopant atom in each cell. It has no steps, dislocations, vacancies, clusters or second phases, which can dominate a real sample, and nothing tests whether so much of the dopant would dissolve.", "interface": "Calculated figures here are r²SCAN's, unless another method is named. The cell is a coherent (110) superlattice of 28 Å of Ge and 28 Å of GaAs, in the diamond and zinc-blende structures, at r²SCAN's lattice constant of Ge (a = 5.676 Å). The GaAs is stretched by 0.2% in the plane. Each interface has as many Ge–Ga as Ge–As bonds, and so is neutral. The atoms and the period were relaxed in r²SCAN from the ideal lattice's sites. No intermixed or stepped interface was tried, and there are no dislocations.", "definitions": "The segregation energy is that of the cell with F on the lowest site found at the interface, less that with it on the lowest found in one side's interior, both as an interstitial. It is negative where the dopant prefers the interface, which reaches from about 4.0 Å under the boundary to 4.0 Å over it. The boundary is the height at which Ge, below, meets GaAs. The energies in sites count from that lowest site at the interface. Every cell is neutral and has one dopant, so in an interior too the dopants form a sheet. Its carriers can pass to the other side, 1 to 2 nm away, so that reference isn't a bulk crystal's at a set Fermi level. The shift is the rise that the dopant gives to the bands of GaAs against those of Ge, from the electrostatic potential at each side's deep atoms, followed along its slope to the boundary. Only one of the cell's two interfaces is doped. An offset is the edge of GaAs less that of Ge. F was also tried in place of Ge, with DFT only where the potential put that near the lowest. Sites that replace different atoms are compared at the chemical potentials that the crystals Ge and GaAs set. It wasn't tried in place of As or Ga, where it may lie lower.", "warnings": ["There is no value at a lower density, so how far the results are from a lone dopant's is untested."], "dopant_density_in_1e14_per_cm2": 1.46, "segregation_energy_eV": {"from the interior of Ge": {"r2SCAN": -0.31, "HSE06": -0.27}, "from the interior of GaAs": {"r2SCAN": -0.12, "HSE06": -0.15}}, "band_offset_shift_eV": {"r2SCAN": null, "HSE06": null}, "lowest_site_at_the_interface": {"relaxed_in": "r2SCAN", "place": "the interface", "sort": "as an interstitial", "height_over_the_boundary_A": 2.9, "neighbours": "4 Ga at 2.19 to 2.45 Å"}, "partition_energy_eV": {"inside GaAs less inside Ge": {"r2SCAN": -0.19, "HSE06": -0.12}}, "band_offsets_eV": {"r2SCAN": {"clean": {"valence": -0.52, "conduction": 0.06}}, "HSE06": {"clean": {"valence": -0.56, "conduction": 0.02}}}, "sites": [{"relaxed_in": "r2SCAN", "place": "the interior of Ge", "sort": "as an interstitial", "height_over_the_boundary_A": -15.0, "neighbours": "10 Ge at 2.41 to 2.88 Å", "counts_as_the_interface": false, "energy_eV": {"r2SCAN": 0.31, "HSE06": 0.27}}, {"relaxed_in": "r2SCAN", "place": "the interior of Ge", "sort": "as an interstitial", "height_over_the_boundary_A": -13.0, "neighbours": "10 Ge at 2.41 to 2.88 Å", "counts_as_the_interface": false, "energy_eV": {"r2SCAN": 0.31}}, {"relaxed_in": "r2SCAN", "place": "the interface", "sort": "as an interstitial", "height_over_the_boundary_A": -2.9, "neighbours": "4 Ge at 2.20 to 2.48 Å", "counts_as_the_interface": true, "energy_eV": {"r2SCAN": 0.27}, "band_offset_shift_eV": {"r2SCAN": null}}, {"relaxed_in": "r2SCAN", "place": "the interface", "sort": "as an interstitial", "height_over_the_boundary_A": -0.9, "neighbours": "1 Ga at 2.04 Å", "counts_as_the_interface": true, "energy_eV": {"r2SCAN": 0.2}, "band_offset_shift_eV": {"r2SCAN": null}}, {"relaxed_in": "r2SCAN", "place": "the interface", "sort": "as an interstitial", "height_over_the_boundary_A": 1.1, "neighbours": "3 Ga at 2.13 to 2.33 Å", "counts_as_the_interface": true, "energy_eV": {"r2SCAN": 0.01, "HSE06": 0.01}, "band_offset_shift_eV": {"r2SCAN": null, "HSE06": null}}, {"relaxed_in": "r2SCAN", "place": "the interface", "sort": "as an interstitial", "height_over_the_boundary_A": 2.9, "neighbours": "4 Ga at 2.19 to 2.45 Å", "counts_as_the_interface": true, "energy_eV": {"r2SCAN": 0.0, "HSE06": 0.0}, "band_offset_shift_eV": {"r2SCAN": null, "HSE06": null}}, {"relaxed_in": "r2SCAN", "place": "the interior of GaAs", "sort": "as an interstitial", "height_over_the_boundary_A": 13.0, "neighbours": "4 Ga at 2.25 to 2.42 Å", "counts_as_the_interface": false, "energy_eV": {"r2SCAN": 0.12, "HSE06": 0.15}}], "change_in_an_electrons_potential_energy": {"about": "In r²SCAN, with the dopant on that lowest site: the median over the other atoms in slices of 4 Å, against the deep atoms of Ge.", "height_over_the_boundary_A": [-26, -22, -18, -14, -10, -6, -2, 2, 6, 10, 14, 18, 22, 26], "eV": [0.03, -0.01, -0.02, -0.02, 0.01, 0.09, 0.25, 0.54, 0.55, 0.43, 0.33, 0.24, 0.16, 0.09]}, "why_null": ["For r²SCAN's shift, HSE06's shift and a shift in sites: the doped cell has a partly filled band or bent bands, so that the shift depends on where it's read."], "structures": {"about": "Cartesian positions in Å, both relaxed in r²SCAN. The doped one has the lowest site at the interface, and began from PET-MAD's relaxed structure. Atoms count from 1.", "cell": [[6.9517, 0.0, 0.0], [0.0, 9.8311, 0.0], [0.0, 0.0, 56.123]], "boundary_z": 27.78, "clean": ["Ge 0.019 -0.013 0.738", "Ge 2.336 3.264 0.738", "Ge 4.653 6.541 0.738", "Ge 4.656 8.997 0.683", "Ge 0.021 2.443 0.683", "Ge 2.338 5.720 0.683", "Ge 1.227 8.964 2.706", "Ge 3.544 2.410 2.706", "Ge 5.861 5.687 2.706", "Ge 3.544 -0.049 2.719", "Ge 5.862 3.228 2.719", "Ge 1.227 6.505 2.719", "Ge 4.695 8.970 4.725", "Ge 0.060 2.416 4.725", "Ge 2.377 5.693 4.725", "Ge 0.061 -0.043 4.710", "Ge 2.378 3.234 4.710", "Ge 4.695 6.511 4.710", "Ge 3.538 -0.044 6.728", "Ge 5.855 3.233 6.728", "Ge 1.221 6.511 6.728", "Ge 1.220 8.970 6.718", "Ge 3.537 2.415 6.718", "Ge 5.854 5.692 6.718", "Ge 0.062 -0.043 8.726", "Ge 2.379 3.234 8.726", "Ge 4.696 6.511 8.726", "Ge 4.695 8.970 8.732", "Ge 0.061 2.416 8.732", "Ge 2.378 5.693 8.733", "Ge 1.219 8.970 10.732", "Ge 3.537 2.416 10.732", "Ge 5.854 5.693 10.732", "Ge 3.538 -0.043 10.737", "Ge 5.855 3.234 10.737", "Ge 1.220 6.511 10.737", "Ge 4.695 8.970 12.743", "Ge 0.060 2.416 12.743", "Ge 2.378 5.693 12.743", "Ge 0.061 -0.044 12.738", "Ge 2.379 3.234 12.738", "Ge 4.696 6.511 12.738", "Ge 3.537 -0.043 14.748", "Ge 5.854 3.234 14.748", "Ge 1.220 6.511 14.748", "Ge 1.219 8.970 14.744", "Ge 3.536 2.416 14.744", "Ge 5.853 5.693 14.744", "Ge 0.061 -0.043 16.750", "Ge 2.378 3.234 16.750", "Ge 4.696 6.511 16.750", "Ge 4.695 8.970 16.755", "Ge 0.060 2.416 16.755", "Ge 2.377 5.693 16.755", "Ge 1.218 8.970 18.755", "Ge 3.536 2.416 18.755", "Ge 5.853 5.693 18.755", "Ge 3.537 -0.043 18.761", "Ge 5.854 3.234 18.761", "Ge 1.219 6.511 18.761", "Ge 4.695 8.970 20.769", "Ge 0.060 2.416 20.769", "Ge 2.377 5.693 20.769", "Ge 0.061 -0.043 20.759", "Ge 2.378 3.234 20.759", "Ge 4.696 6.511 20.759", "Ge 3.536 -0.043 22.777", "Ge 5.853 3.234 22.777", "Ge 1.218 6.511 22.777", "Ge 1.218 8.970 22.762", "Ge 3.535 2.416 22.762", "Ge 5.852 5.694 22.762", "Ge 0.068 -0.048 24.769", "Ge 2.385 3.229 24.769", "Ge 4.702 6.506 24.769", "Ge 4.702 8.964 24.782", "Ge 0.067 2.410 24.782", "Ge 2.384 5.687 24.782", "Ge 1.179 8.997 26.805", "Ge 3.496 2.443 26.805", "Ge 5.813 5.721 26.805", "Ge 3.494 -0.013 26.750", "Ge 5.811 3.264 26.750", "Ge 1.176 6.541 26.750", "As 4.599 9.035 28.805", "As -0.036 2.481 28.805", "As 2.282 5.759 28.805", "Ga -0.019 0.012 28.759", "Ga 2.298 3.289 28.759", "Ga 4.615 6.566 28.759", "Ga 3.405 0.049 30.794", "Ga 5.722 3.326 30.794", "Ga 1.087 6.603 30.794", "As 1.091 9.059 30.805", "As 3.408 2.505 30.805", "As 5.725 5.782 30.805", "Ga -0.062 0.042 32.807", "Ga 2.255 3.319 32.807", "Ga 4.572 6.596 32.807", "As 4.573 9.054 32.792", "As -0.061 2.500 32.792", "As 2.256 5.777 32.792", "As 1.098 9.054 34.805", "As 3.415 2.500 34.805", "As 5.732 5.777 34.805", "Ga 3.414 0.042 34.797", "Ga 5.731 3.319 34.797", "Ga 1.097 6.596 34.797", "As 4.574 9.053 36.799", "As -0.061 2.499 36.799", "As 2.257 5.776 36.800", "Ga -0.061 0.042 36.806", "Ga 2.256 3.319 36.806", "Ga 4.573 6.596 36.806", "Ga 3.414 0.042 38.802", "Ga 5.732 3.319 38.802", "Ga 1.097 6.596 38.802", "As 1.098 9.053 38.806", "As 3.416 2.499 38.806", "As 5.733 5.776 38.806", "Ga -0.061 0.042 40.807", "Ga 2.256 3.319 40.807", "Ga 4.573 6.596 40.807", "As 4.574 9.053 40.804", "As -0.060 2.499 40.804", "As 2.257 5.776 40.804", "As 1.098 9.053 42.808", "As 3.416 2.499 42.808", "As 5.733 5.776 42.808", "Ga 3.415 0.042 42.805", "Ga 5.732 3.319 42.805", "Ga 1.097 6.596 42.805", "As 4.574 9.053 44.806", "As -0.060 2.499 44.806", "As 2.257 5.776 44.806", "Ga -0.061 0.042 44.810", "Ga 2.256 3.319 44.810", "Ga 4.573 6.596 44.810", "Ga 3.414 0.042 46.806", "Ga 5.732 3.319 46.806", "Ga 1.097 6.596 46.806", "As 1.098 9.054 46.812", "As 3.415 2.500 46.812", "As 5.733 5.777 46.812", "Ga -0.062 0.042 48.815", "Ga 2.255 3.319 48.815", "Ga 4.573 6.596 48.815", "As 4.574 9.054 48.806", "As -0.061 2.500 48.806", "As 2.257 5.777 48.806", "As 1.098 9.054 50.819", "As 3.415 2.500 50.820", "As 5.732 5.777 50.820", "Ga 3.414 0.043 50.805", "Ga 5.731 3.320 50.805", "Ga 1.097 6.597 50.805", "As 4.567 9.059 52.807", "As -0.068 2.505 52.807", "As 2.250 5.782 52.807", "Ga -0.071 0.049 52.818", "Ga 2.246 3.326 52.818", "Ga 4.564 6.603 52.818", "Ga 3.457 0.012 54.852", "Ga 5.774 3.289 54.852", "Ga 1.140 6.566 54.852", "As 1.124 9.036 54.806", "As 3.441 2.481 54.806", "As 5.758 5.758 54.806"], "doped": ["Ge 0.013 -0.005 0.734", "Ge 2.330 3.272 0.734", "Ge 4.647 6.549 0.734", "Ge 4.651 9.005 0.680", "Ge 0.016 2.451 0.680", "Ge 2.333 5.728 0.680", "Ge 1.218 8.973 2.704", "Ge 3.535 2.419 2.704", "Ge 5.853 5.696 2.704", "Ge 3.535 -0.040 2.714", "Ge 5.852 3.237 2.714", "Ge 1.218 6.515 2.714", "Ge 4.683 8.980 4.722", "Ge 0.048 2.426 4.722", "Ge 2.366 5.703 4.722", "Ge 0.048 -0.033 4.706", "Ge 2.366 3.244 4.706", "Ge 4.683 6.521 4.706", "Ge 3.522 -0.033 6.723", "Ge 5.839 3.245 6.724", "Ge 1.205 6.522 6.723", "Ge 1.205 8.980 6.715", "Ge 3.522 2.426 6.715", "Ge 5.839 5.703 6.715", "Ge 0.043 -0.032 8.721", "Ge 2.360 3.245 8.721", "Ge 4.677 6.522 8.721", "Ge 4.678 8.981 8.727", "Ge 0.043 2.427 8.728", "Ge 2.360 5.704 8.728", "Ge 1.199 8.981 10.728", "Ge 3.517 2.427 10.728", "Ge 5.834 5.704 10.728", "Ge 3.516 -0.031 10.730", "Ge 5.834 3.246 10.732", "Ge 1.199 6.523 10.731", "Ge 4.673 8.982 12.735", "Ge 0.038 2.428 12.737", "Ge 2.355 5.705 12.736", "Ge 0.038 -0.030 12.733", "Ge 2.355 3.247 12.733", "Ge 4.672 6.524 12.734", "Ge 3.512 -0.029 14.740", "Ge 5.829 3.248 14.743", "Ge 1.194 6.525 14.740", "Ge 1.195 8.983 14.738", "Ge 3.512 2.428 14.739", "Ge 5.829 5.706 14.740", "Ge 0.035 -0.028 16.744", "Ge 2.351 3.249 16.745", "Ge 4.668 6.526 16.746", "Ge 4.670 8.983 16.744", "Ge 0.034 2.429 16.749", "Ge 2.351 5.706 16.745", "Ge 1.193 8.985 18.747", "Ge 3.509 2.429 18.748", "Ge 5.825 5.707 18.751", "Ge 3.510 -0.028 18.750", "Ge 5.825 3.251 18.757", "Ge 1.189 6.528 18.750", "Ge 4.671 8.983 20.752", "Ge 0.034 2.431 20.761", "Ge 2.348 5.708 20.753", "Ge 0.035 -0.025 20.754", "Ge 2.350 3.251 20.756", "Ge 4.664 6.527 20.760", "Ge 3.514 -0.026 22.760", "Ge 5.827 3.252 22.777", "Ge 1.183 6.533 22.759", "Ge 1.197 8.989 22.753", "Ge 3.512 2.430 22.754", "Ge 5.821 5.706 22.765", "Ge 0.055 -0.030 24.776", "Ge 2.362 3.255 24.767", "Ge 4.674 6.517 24.792", "Ge 4.694 8.970 24.745", "Ge 0.047 2.429 24.777", "Ge 2.355 5.707 24.746", "Ge 1.193 8.995 26.793", "Ge 3.496 2.451 26.781", "Ge 5.748 5.770 26.868", "Ge 3.497 0.011 26.708", "Ge 5.799 3.315 26.757", "Ge 1.126 6.541 26.720", "As 4.624 9.100 28.728", "As -0.032 2.493 28.780", "As 2.262 5.710 28.701", "Ga -0.017 0.050 28.740", "Ga 2.299 3.274 28.759", "Ga 4.536 6.644 28.959", "Ga 3.405 -0.006 30.793", "Ga 5.738 3.345 30.802", "Ga 1.290 6.660 30.797", "As 1.050 9.111 30.795", "As 3.430 2.497 30.792", "As 5.891 5.766 30.804", "Ga -0.063 0.074 32.828", "Ga 2.273 3.320 32.807", "Ga 4.575 6.626 32.710", "As 4.598 9.086 32.823", "As -0.042 2.512 32.799", "As 2.283 5.752 32.852", "As 1.129 9.052 34.802", "As 3.441 2.507 34.809", "As 5.737 5.805 34.781", "Ga 3.440 0.057 34.818", "Ga 5.750 3.358 34.798", "Ga 1.100 6.589 34.823", "As 4.600 9.058 36.814", "As -0.039 2.509 36.795", "As 2.282 5.788 36.819", "Ga -0.038 0.051 36.795", "Ga 2.274 3.334 36.801", "Ga 4.600 6.601 36.794", "Ga 3.436 0.051 38.805", "Ga 5.753 3.329 38.795", "Ga 1.117 6.607 38.809", "As 1.120 9.064 38.805", "As 3.436 2.508 38.805", "As 5.754 5.785 38.806", "Ga -0.043 0.052 40.802", "Ga 2.274 3.328 40.801", "Ga 4.592 6.604 40.803", "As 4.594 9.061 40.809", "As -0.042 2.508 40.804", "As 2.276 5.785 40.812", "As 1.115 9.062 42.809", "As 3.432 2.508 42.809", "As 5.749 5.785 42.810", "Ga 3.431 0.051 42.804", "Ga 5.748 3.328 42.800", "Ga 1.113 6.605 42.806", "As 4.588 9.061 44.809", "As -0.047 2.507 44.807", "As 2.271 5.784 44.810", "Ga -0.048 0.050 44.806", "Ga 2.269 3.327 44.805", "Ga 4.586 6.604 44.807", "Ga 3.425 0.050 46.803", "Ga 5.742 3.327 46.802", "Ga 1.108 6.604 46.804", "As 1.109 9.061 46.813", "As 3.426 2.507 46.813", "As 5.744 5.784 46.814", "Ga -0.054 0.050 48.811", "Ga 2.263 3.327 48.811", "Ga 4.580 6.604 48.812", "As 4.582 9.061 48.808", "As -0.053 2.507 48.807", "As 2.265 5.784 48.809", "As 1.103 9.060 50.820", "As 3.420 2.506 50.820", "As 5.738 5.783 50.821", "Ga 3.419 0.049 50.802", "Ga 5.736 3.326 50.801", "Ga 1.101 6.604 50.802", "As 4.569 9.065 52.807", "As -0.065 2.511 52.807", "As 2.252 5.788 52.808", "Ga -0.069 0.056 52.813", "Ga 2.248 3.333 52.813", "Ga 4.565 6.610 52.814", "Ga 3.455 0.019 54.847", "Ga 5.772 3.296 54.847", "Ga 1.138 6.573 54.847", "As 1.122 9.042 54.806", "As 3.439 2.488 54.806", "As 5.757 5.765 54.807", "F 3.432 7.377 30.704"]}, "run_times": ["r²SCAN relaxation in our DFT code, 27 runs (168 to 169 atoms): 237 to 857 s each on 16 vCPUs (AMD EPYC).", "search of the dopant's sites with the learned potential PET-MAD (168 atoms): 346 s on 16 vCPUs (AMD EPYC).", "r²SCAN relaxation in our DFT code, 6 runs (169 atoms): 392 to 1,015 s each on 32 vCPUs (AMD EPYC).", "r²SCAN single point in our DFT code, 14 runs (168 to 169 atoms): 96 to 396 s each on 16 vCPUs (AMD EPYC).", "r²SCAN single point in our DFT code, 8 runs (168 to 169 atoms): 612 to 994 s each on 32 vCPUs (AMD EPYC).", "HSE06 single point in our DFT code, 5 runs (168 to 169 atoms): 229 to 487 s each on 60 vCPUs (AMD EPYC, Intel Xeon).", "HSE06 single point in our DFT code, 5 runs (168 to 169 atoms): 191 to 257 s each on 32 vCPUs (AMD EPYC).", "r²SCAN band edges of a bulk crystal in our DFT code, 4 runs (2 atoms): 4 to 11 s each on 16 vCPUs (AMD EPYC).", "HSE06 band edges of a bulk crystal in our DFT code, 2 runs (2 atoms): 6 to 10 s each on 16 vCPUs (AMD EPYC)."]}